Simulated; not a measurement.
{"formula": "ZnPtIrO6", "space_group": "P-31c", "property": "lattice thermal conductivity", "of": {"temperature_K": 600}, "method": {"name": "the phonons' Boltzmann equation with three-phonon, four-phonon and isotope scattering but none by spins, and wave-like tunnelling between branches, on forces from r²SCAN", "program": "The DFT code, phono3py 4.13 and FourPhonon 1.3, with our own scripts for the force constants", "known_error": "In our test of r²SCAN near 300 K on 44 crystals that are bonded in three dimensions, it lay typically 13% above single crystals' measured values and 50% above polycrystals', and one in ten was off by a factor of 2. None of those was a metal or a magnet, or held hydrogen."}, "notes": ["The crystal is taken as perfectly ordered, and any mixing of its elements on one kind of site, as in a solid solution, would usually lower the conductivity, and greatly if their masses differ widely.", "The conductivity is a mean over directions, for the perfect lattice as it is at 0 K, whether or not that survives to this temperature.", "The strongest bonds set the cubic forces' share, which says little of a loosely held atom.", "The carriers' medians are weighted by the heat that each mode carries, and that of the free path needn't be the product of the other two. These medians follow whichever modes still carry the heat, so more scattering can raise them.", "Branches are counted from the lowest at each wavevector.", "The phonons' mesh has 405 wavevectors, and a listed mode's share of the heat is that of all its equivalent wavevectors together. The modes nearest Γ also stand for the longer waves that the mesh misses, so their shares, and those of the lowest frequencies, depend on the mesh. The four-phonon rates are sampled at random, so the lifetime and share of a mode that is scattered mostly that way can be far off.", "Tunnelling between branches is in the conductivity, and is left out of the shares of the heat and of the medians.", "The heat capacity and the diffusivity too are the vibrations' alone.", "Wavevectors q are in the reciprocal axes of the conventional cell.", "The values leave out spin–orbit coupling.", "The remaining notes are on the crystal's structure and ground state.", "The ground state's band edges weren't searched for again with spin–orbit coupling, so its gap with that may be too wide. The ground state's two gaps alone don't show whether spin–orbit coupling has inverted the bands.", "With spin–orbit coupling a gap in r²SCAN is usually too narrow, unless the bands are inverted, so it needn't be nearer the real one than the gap without.", "The magnetic orders were compared without spin–orbit coupling, which is strong on Ir, and can change which is lowest.", "r²SCAN can choose the wrong magnetic order, or give one to a crystal that really has none."], "caution": "Some of these results are doubtful; see the notes after them.", "structure": {"cell": {"a": 5.116, "c": 8.757}, "sites": [["Zn", "2b", 0, 0, 0], ["Pt", "2c", "1/3", "2/3", 0.25], ["Ir", "2d", "2/3", "1/3", 0.25], ["O", "12i", 0.0088, 0.3548, 0.6299]], "relaxed_in": "r²SCAN", "starting_structure": "a calculated one from the Alexandria database"}, "values": {"conductivity_W_per_m_K": 3.0, "conductivity_by_axis_W_per_m_K": {"a": 3.6, "b": 3.6, "c": 1.9}, "isotopically_pure_conductivity_W_per_m_K": 3.0, "conductivity_in_100_nm_grains_W_per_m_K": 2.5, "conductivity_by_axis_within_one_100_nm_grain_W_per_m_K": {"a": 3.0, "b": 3.0, "c": 1.6}, "frequency_below_which_heat_is_carried_in_100_nm_grains_cm-1": {"50%": 78, "90%": 293}, "percent_of_heat_by_the_lowest_three_branches_in_100_nm_grains": 55, "lattice_thermal_diffusivity_mm2_per_s": 0.88, "isochoric_heat_capacity_MJ_per_m3_K": 3.46, "heat_carriers": {"median_free_path_nm": 11, "median_speed_km_per_s": 2.4, "median_lifetime_ps": 3.9, "percent_of_heat_capacity_that_carries_half_the_heat": 1.2}, "frequency_below_which_heat_is_carried_cm-1": {"50%": 68, "90%": 208}, "percent_of_heat_by_frequency_cm-1": {"0 to 50": 33, "50 to 100": 45, "100 to 150": 7, "150 to 200": 4, "200 to 250": 1, "250 to 300": 2, "300 to 350": 2, "350 to 400": 1, "over 400": 5}, "percent_of_heat_by_branch": {"1": 15, "2": 28, "3": 18, "4": 8, "5": 9, "6": 3, "7 to 54": 18}, "modes_that_carry_the_most_heat": [{"branch": 2, "at": "q = (1/9, 0, 0)", "equivalent_wavevectors": 6, "frequency_cm-1": 26, "speed_km_per_s": 3.1, "lifetime_ps": 40, "percent_of_heat": 8.5}, {"branch": 3, "at": "q = (1/9, 0, 0)", "equivalent_wavevectors": 6, "frequency_cm-1": 46, "speed_km_per_s": 5.4, "lifetime_ps": 10, "percent_of_heat": 6.3}, {"branch": 1, "at": "q = (1/9, 0, 1/5)", "equivalent_wavevectors": 12, "frequency_cm-1": 27, "speed_km_per_s": 2.4, "lifetime_ps": 23, "percent_of_heat": 4.9}, {"branch": 3, "at": "q = (1/9, 0, 1/5)", "equivalent_wavevectors": 12, "frequency_cm-1": 55, "speed_km_per_s": 4.8, "lifetime_ps": 3.9, "percent_of_heat": 3.4}, {"branch": 2, "at": "q = (1/9, 1/9, 0)", "equivalent_wavevectors": 6, "frequency_cm-1": 42, "speed_km_per_s": 2.9, "lifetime_ps": 18, "percent_of_heat": 2.4}, {"branch": 3, "at": "q = (0, 0, 1/5)", "equivalent_wavevectors": 2, "frequency_cm-1": 31, "speed_km_per_s": 4.0, "lifetime_ps": 19, "percent_of_heat": 2.1}, {"branch": 5, "at": "q = (2/9, 0, 1/5)", "equivalent_wavevectors": 12, "frequency_cm-1": 92, "speed_km_per_s": 4.4, "lifetime_ps": 3.3, "percent_of_heat": 1.8}, {"branch": 2, "at": "q = (2/9, −1/9, 1/5)", "equivalent_wavevectors": 6, "frequency_cm-1": 49, "speed_km_per_s": 2.8, "lifetime_ps": 15, "percent_of_heat": 1.8}], "heat_capacity_weighted_anharmonic_linewidth_percent_of_frequency": 3.6, "cubic_forces_at_classical_thermal_displacements_percent_of_harmonic": 20, "four_phonon_percent_of_heat_carrying_phonons_scattering": 17, "tunnelling_percent_of_conductivity": 14}, "ground_state": {"method": "r²SCAN", "program": "dft", "energy_above_hull_meV_per_atom": 95, "magnetic_order": "antiferromagnetic", "kind_of_order_is_decided_in_this_method": false}, "notes_on_the_results": {"notes": ["The force constants were fitted to the forces in 40 randomly displaced supercells, without the long-range forces of Born charges, which couldn't be calculated.", "The forces are those of the antiferromagnetic state that was calculated, at 0 K. Its spins then have less symmetry than the crystal, so the fit averages the force constants over their domains, and misses the harmonic forces by 2.8%. Heat that the spins carry is left out, and so is their scattering of phonons. That scattering would lower the lattice's part, above all where the spins are disordered. In our test at 300 K, MnF₂, MnO and MnTe, and NiO and Fe₂O₃ with a U, came out at 0.7 to 1.4 times their measured conductivities, but Cr₂O₃ at 3.4 times.", "The conductivity would be 22% higher without four-phonon scattering, and unchanged in the relaxation-time approximation.", "Our own correction for the longest sound waves, which phono3py's mesh samples poorly, gives 11% of the conductivity.", "The grains' walls are taken to scatter every phonon. The conductivity in grains includes 0.43 W/(m K) of tunnelling, which was calculated again with the walls' scattering added to the modes' widths. The values by axis within one grain include tunnelling.", "Tunnelling isn't calculated again for the mean values without four-phonon scattering and with one isotope of each element, but is held at 0.43 W/(m K).", "By the fitted force constants, the lowest optical mode at Γ is 65 cm⁻¹, moving the atoms mostly perpendicular to c, with 43% of its kinetic energy on Pt, 39% on Ir and 17% on O; and the lowest mode of the waves that double the cell, at A, is 42 cm⁻¹, moving the atoms mostly perpendicular to c, with 38% of its kinetic energy on Pt, 36% on Ir and 17% on O. A mode can be low because its atoms are heavy, so these shares needn't show which atom is held most loosely.", "A separate calculation of its harmonic spectrum, by frozen waves, found no imaginary mode at its own wavevectors.", "The remaining notes are on the crystal's structure and ground state.", "The magnetic order is undecided, since the states that were compared may fill their orbitals differently.", "In its magnetic order, a distortion strains the crystal by up to 0.3%, which is averaged out in the structure that is given.", "Without a U, the gap in r²SCAN of a compound with moments on an open d shell can be several times too narrow."]}, "run_times": {"this_property": ["Drawing of randomly displaced supercells: 3 s on 4 vCPUs (AMD EPYC).", "r²SCAN single point, 44 runs (spin-polarised): from 91 s (108 atoms, 18 k-points) to 9.1 min (180 atoms, 32 k-points) on 16 vCPUs, summing to 2.4 h.", "PBEsol+U single point, 4 runs (36 atoms, 24 k-points, spin-polarised): 20 to 38 s each on 4 vCPUs (AMD EPYC), summing to 1.9 min.", "PBEsol+U single point, 2 runs (36 atoms, spin-polarised): 35 s (128 k-points) and 42 s (224 k-points) on 16 vCPUs.", "PBEsol+U search for the lowest filling of the orbitals (36 atoms, 12 k-points, spin-polarised, light settings): 15 s on 4 vCPUs (AMD EPYC).", "PBEsol+U relaxation (36 atoms, 54 k-points, spin-polarised, 6 steps): 21 s on 16 vCPUs (AMD EPYC).", "PBEsol+U single point with band energies, 3 runs (36 atoms, 224 k-points, spin-polarised): from 37 s (bands at 11 k-points) to 63 s (bands at 167 k-points) on 16 vCPUs (AMD EPYC), summing to 2.6 min.", "phono3py and FourPhonon, phonon Boltzmann transport with three-phonon scattering and randomly sampled four-phonon processes, after a fit of force constants to given forces (18 atoms, 405 three-phonon q-points): 3.9 min on 16 vCPUs (AMD EPYC).", "Together these used 41 vCPU-hours."]}}